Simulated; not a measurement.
{"formula": "Y4PtAu3", "space_group": "Pmm2", "property": "optical response and colour of a metal", "method": {"name": "r²SCAN", "program": "dft", "known_error": "In our tests on 21 metals, its reflectance near 633 nm missed the measured one by 4 percentage points in the median, but by 19 to 28 in copper, TiN and AuAl₂, and in an earlier test by 38 in VN."}, "notes": ["The spectrum is that of independent particles, without local fields or spin–orbit coupling. The free electrons' damping isn't calculated, but taken as 0.1 eV. The transitions between bands are smeared by 0.1 eV, and their lifetimes, which would smooth peaks and dips, are left out.", "A reflectance is a flat surface's at normal incidence, and the colour is that of its mirror reflection in daylight. They and ε are means over polarisations. The film is free-standing and has that mean ε, and the sunlight is AM1.5G. The sphere is far smaller than the wavelength, and a value for a range is a mean over photon energy.", "r²SCAN puts the filled d bands of Au too high, so any transitions from them begin too low, in a true metal by some tenths of an eV.", "The lowest plasmon is taken as the first energy at which ε₁ rises through zero with an ε₂ under 2, or under 5 if that zero is sharp. The strongest peak of energy loss can lie far higher. Over 8 eV ε₁ often grazes zero, so the plasmon can be many eV wide, and another zero could have counted. Its energy hasn't been tested against measurement."], "values": {"unscreened_plasma_energy_of_free_electrons_eV": 3.91, "least_unscreened_plasma_energy_over_polarisations_eV": 3.08, "polarisation_of_plasmon_and_onset": "along b", "lowest_plasmon_eV": 12.32, "interband_onset_eV": null, "reflectance_percent": {"450 nm": 42, "550 nm": 54, "633 nm": 61, "650 nm": 62}, "permittivity_at_633_nm": {"ε1": -7.8, "ε2": 12}, "interband_ε2": {"0.5 eV": 70, "0.75 eV": 56, "1 eV": 39, "1.25 eV": 29, "1.5 eV": 19, "2 eV": 11, "3 eV": 6.3, "5 eV": 6.8}, "plasmonic_quality_−ε1/ε2_at_633_nm": 0.66, "colour_CIELAB": {"L*": 79, "a*": 1, "b*": 13, "C*": 13}, "sunlight_absorbed_by_an_opaque_piece_percent": 38, "daylight_through_a_10_nm_film_percent": 40, "width_of_hyperbolic_range_eV": 0.0, "absorption_of_a_small_sphere_in_water_um2_per_um3": {"400 to 700 nm": 28, "700 to 1350 nm": 5.4}, "mean_interband_ε2_from_800_to_2500_nm": 40}, "structure": {"cell": {"a": 3.757, "b": 4.612, "c": 10.795}, "sites": [["Y", "1a", 0, 0, 0], ["Y", "1b", 0, 0.5, 0.2855], ["Y", "1c", 0.5, 0, 0.5159], ["Y", "1d", 0.5, 0.5, 0.7824], ["Pt", "1a", 0, 0, 0.7331], ["Au", "1b", 0, 0.5, 0.5594], ["Au", "1c", 0.5, 0, 0.2342], ["Au", "1d", 0.5, 0.5, 0.0586]], "relaxed_in": "r²SCAN", "starting_structure": "a calculated one from the Alexandria database"}, "ground_state": {"method": "r²SCAN", "program": "dft", "energy_above_hull_meV_per_atom": 1, "magnetic_order": "none"}, "notes_on_the_results": {"notes": ["The free electrons' plasma energy is 3.91 eV (4.2 along a, 4.3 along b and 3.1 along c). The plasmon is given for light polarised along b, where the crystal conducts best. That polarisation's ε₁ first rises through zero at 2.46 eV, but with an ε₂ of 5.1 that is too damped to count as a plasmon. The lowest zero that is sharp, or has little loss, is the plasmon at 12.32 eV.", "For light polarised along b, the ε₂ of the transitions between bands is already over 1 at 0.3 eV, the lowest energy that is looked at, so no onset is given. A clear window, in which it stays under 1 just above the plasmon, is looked for only where the plasmon lies under 5 eV.", "At 633 nm, by axis, ε is −8.5 + 11i along a, −4.2 + 8.0i along b and −11 + 16i along c. Depending on the polarisation, it reflects 64% along a, 53% along b and 66% along c, a contrast of 13 points.", "The absorption of a small sphere of it in water has no strong, clear peak between 0.5 and 5 eV, but rises to 58 μm² per μm³ by 5 eV. The sphere's plasmon needs ε₁ near −3.5 and a small ε₂.", "From 2.47 eV to 3.66 eV, ε₁ is negative for one polarisation and positive for another, and that is the widest of several such stretches. But to count as hyperbolic it has to be larger in size than ε₂ in both, and no such range is 0.05 eV wide. Within that stretch it comes nearest at 2.93 eV, where ε is −3.7 + 7.0i along a, 3.3 + 6.1i along b and −0.41 + 6.1i along c."]}, "run_times": {"this_property": ["r²SCAN single point with independent-particle optics (8 atoms, 324 k-points, 162-point k-mesh for the optics, 140 bands, k·p interpolation between the k-points): 1.8 min on 4 vCPUs (AMD EPYC)."]}}